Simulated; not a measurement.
{"defect": "La in place of Al", "place": "4.1 Å from the electrode's outer plane at interface 1, in the amorphous Al₂O₃", "stack": "amorphous Al₂O₃ between Ru(0001) electrodes", "series": ["La in place of the oxide's cation, in a stack of amorphous Al₂O₃ between Ru(0001) electrodes, by its depth"], "model": "The clean cell has 215 atoms and an area of 95 Å², with sides of 9.8 and 9.8 Å. It repeats the electrode and the oxide with no vacuum, so it's a shorted capacitor with two interfaces, whose outer planes of metal are 18.9 Å apart. The electrode is 5 atomic planes of hcp Ru(0001). It has r²SCAN's lattice. The oxide has its exact formula, with no further oxygen for the electrode. So thin a glass lies partly in layers along the electrodes. The learned potential PET-MAD melted the oxide and cooled it over 19 ps to its bulk's density, with springs that kept the electrode whole and the layers from mixing. r²SCAN took the lowest of 3 such stacks, tried 14 local disturbances on it (none of the last round lowered it by over 0.06 eV), and relaxed its atoms and period. It is one model, and a real interface has many structures. A barrier comes from a straight line through the oxide's inner potentials, extended towards the metal, though in a glass they can bend. ", "method": "Plane-wave PAW DFT, with waves that fade out about a cutoff of 510 eV and end at 561, a shifted 2×2×1 k-mesh and 0.2 eV of Gaussian smearing, extrapolated to none. The meta-GGA r²SCAN and the screened hybrid HSE06 each relaxed all the atoms, and the meta-GGA LAK is a single point on r²SCAN's structures. Each functional's last run had a search for lower electronic states, and a free spin unless a note says otherwise. A hybrid gives the oxide the widest gap of these, and is the least suited to the metal. The learned potential PET-MAD relaxed 13 starts at this site. r²SCAN relaxed 2 of the resulting forms, and then the lowest with its ions moved as for a higher and a lower charge. HSE06 began from r²SCAN's lowest, from any near rival of another charge, and with those moves if a level lay near the Fermi level. Before r²SCAN's lowest form was chosen, another learned potential relaxed 64 distortions of the best so far, and r²SCAN relaxed 3 of the new forms that it gave. The lattice is the clean stack's. Every formation energy includes r²SCAN's step to a 4×4×1 mesh, which is −0.05 eV. The oxide's band edges are its bulk's in the same functional, lined up by the potential at its inner atoms. A glass's lie in the tails of its bands. The cell is neutral, so any charge on the defect comes from the electrodes, whose Fermi level sets it. Every value is for this cell's 10.5 × 10¹³ defects per cm², with no correction to a lone defect. Inside the oxide that density favours smaller charges, lowers a positive defect's levels and raises a negative one's. No value has vibrations or temperature.", "known_errors": "Against 10 measured barriers for electrons, in stacks with stoichiometric interfaces, HSE06 was 1.34 eV off on average (42% of their size), mostly too low. That failed our check, as it did no better between like cases than predicting no change. Against 8 measured barriers for electrons, in stacks with oxidised interfaces, HSE06 was 0.80 eV off on average (25% of their size), mostly too low. That failed our check, as it did no better between like cases than predicting no change. A defect's shift of the barrier had the measured sign in 9 of 9 cases in HSE06, as a median over sites, though 7 of those medians were under 0.1 eV. No formation energy or size of a shift was checked. Where this model's barriers differ from a real gate's, a defect inside the oxide can take another charge there, and its energy differs by about its charge times that. In r²SCAN, doubling the cell's area (at one k-point) lowered the formation energies of charged defects inside the oxide by 0.07 to 0.21 eV in HfO₂ (four cases, averaging 3.5% of their mean size) and by 0.4 to 0.5 eV in SiO₂ (three, 23%). It moved two in amorphous Al₂O₃ by −0.1 and +0.7 eV, the second of which had rebuilt the small cell's glass, and two at an interface by up to 0.06 eV. A harder search, from other random starts, agreed within 0.02 eV in 22 of 23 sampled cases, and lowered one O vacancy in a glass by 1.4 eV (23%). Both used only PET-MAD. Further starts from another learned potential lowered 5 of 50 cases by over 0.1 eV, by a median of 0.4 eV (19%) and up to 4.8, and the method says whether this case had those. No search annealed, so a lower form can still be missed, above all in a glass.", "notes": ["With a free spin HSE06 makes a false magnet of this electrode (0.30 μB on its average atom), so its values here have no spin."], "conventions": "A formation energy exchanges atoms with double hcp La and fcc Al. A solid element has its r²SCAN structure and no spin, and a hybrid's energy for a metal is a doubtful zero. Edges and peaks count from the Fermi level, and the near atoms' places from the defect, with z rising through the oxide from interface 1 to 2. The barrier runs from the Fermi level to the oxide's conduction edge, and HSE06's is for its own relaxed stack. The bands' shift fades towards a far electrode because the two are shorted. The barrier's shift follows that of the bands back to the nearer interface, and a positive one raises the electrode's effective work function. A peak is one in the density of Kohn–Sham states on the oxide's atoms near the defect, between −5 and +2.8 eV, and isn't a charge transition level. An orbital of both spins that lay wholly on those atoms would count as two states.", "the_site_in_the_clean_stack_in_r²SCAN": [{"atom": "Al188", "bonds_angstrom": ["O 1.84", "O 1.85", "O 1.86", "O 1.86", "O 1.94"], "bader_charge": 2.59}], "agreement_of_the_functionals": {"formation_energy": "the same sign in all, with a spread of 0.37 eV, or 30% of its mean size", "shift_of_the_barrier": "the same sign in all, with a spread of 0.01 eV, or 4% of its mean size"}, "relaxed_structure": {"HSE06": {"bonds_angstrom": {"La216": {"O143": 2.32, "O161": 2.39, "O116": 2.47, "O93": 2.73}}, "new_bonds_between_host_atoms_angstrom": {"Al88–O195": 2.16, "Al94–O116": 2.02}, "broken_bonds_angstrom": {"O161–Al163": 3.1}, "largest_move_of_a_host_atom_angstrom": {"within 5 Å": 0.88, "beyond": 0.25}, "near_atoms_angstrom": {"La216": [0.0, 0.0, 0.0], "O78": [2.26, -0.03, -0.13], "O143": [-1.29, 1.88, 0.43], "O161": [1.04, -0.64], "O116": [0.19, -0.14, 2.46], "O93": [1.36, -2.2, 0.88], "Al207": [-0.18, 3.13, -0.09], "Al160": [2.69, 1.42, -1.01], "O139": [-0.92, -3.11, -0.54], "Al136": [2.95, -1.51, 0.46], "Al196": [0.73, -1.88, 2.76], "O86": [-2.51, -1.17, 2.28], "O166": [-3.39, -1.34, -0.39], "Al180": [-2.69, 2.24, 1.49], "O99": [-0.49, -3.07, 2.22], "O176": [1.31, 2.36, 2.71], "Al94": [-1.52, -0.25, 3.53]}}, "r²SCAN": {"bonds_angstrom": {"La216": {"O78": 2.29, "O143": 2.34, "O161": 2.41, "O93": 2.73}}, "new_bonds_between_host_atoms_angstrom": {"Al88–O195": 2.13, "Al94–O116": 2.04}, "broken_bonds_angstrom": {"O161–Al163": 3.13}, "largest_move_of_a_host_atom_angstrom": {"within 5 Å": 0.88, "beyond": 0.25}}}, "other_minima_without_the_electronic_search": {"HSE06": [{"eV_higher": 0.6, "bonded_to": "five O and one Ru"}], "r²SCAN": [{"eV_higher": 0.17, "bonded_to": "five O"}, {"eV_higher": 0.62, "bonded_to": "five O and one Ru"}, {"eV_higher": 0.65, "bonded_to": "six O and one Ru"}]}, "electrons": {"HSE06": {"those_edges_as_the_layer_of_defects_shifts_them_eV": {"valence": -3.24, "conduction": 2.2}, "peaks_that_it_adds_in_that_gap": "none found", "bader_electrons_gained_by_the_electrode": 0.03, "bader_charges": {"La216": 2.22, "O78": -1.61, "O143": -1.63, "O161": -1.62, "O116": -1.68, "O93": -1.69}, "their_changes_from_the_clean_stack": {"O78": 0.11, "O143": 0.09, "O161": 0.11, "O116": 0.04, "O93": 0.02}, "shift_of_the_oxide's_bands_eV_by_distance_from_that_interface": {"4 Å": -0.07, "8 Å": 0.14, "10 Å": 0.15, "13 Å": 0.1, "15 Å": 0.04}}, "LAK": {"those_edges_as_the_layer_of_defects_shifts_them_eV": {"valence": -2.57, "conduction": 1.91}, "peaks_that_it_adds_in_that_gap": "none found", "bader_electrons_gained_by_the_electrode": -0.01, "bader_charges": {"La216": 2.18, "O78": -1.61, "O143": -1.63, "O161": -1.63, "O116": -1.68, "O93": -1.7}, "their_changes_from_the_clean_stack": {"O78": 0.12, "O143": 0.09, "O161": 0.11, "O116": 0.05, "O93": 0.03}, "spin_on_the_near_atoms_muB": 0.01, "shift_of_the_oxide's_bands_eV_by_distance_from_that_interface": {"4 Å": -0.07, "8 Å": 0.13, "10 Å": 0.15, "13 Å": 0.11, "15 Å": 0.06}}, "r²SCAN": {"oxide_edges_nearest_the_defect_in_the_clean_stack_eV": {"conduction": 2.0}, "those_edges_as_the_layer_of_defects_shifts_them_eV": {"valence": -2.45, "conduction": 1.93}, "peaks_that_it_adds_in_that_gap": "none found", "bader_electrons_gained_by_the_electrode": 0.01, "bader_charges": {"La216": 2.17, "O78": -1.6, "O143": -1.62, "O161": -1.62, "O116": -1.68, "O93": -1.69}, "their_changes_from_the_clean_stack": {"O78": 0.12, "O143": 0.1, "O161": 0.12, "O116": 0.05, "O93": 0.03}, "spin_on_the_near_atoms_muB": 0.0, "shift_of_the_oxide's_bands_eV_by_distance_from_that_interface": {"4 Å": -0.06, "8 Å": 0.14, "10 Å": 0.16, "13 Å": 0.11, "15 Å": 0.06}}}, "run_times": ["search of the defect's forms with the learned potential PET-MAD (215 atoms): 236 s on 16 vCPUs (AMD EPYC).", "relaxation with r²SCAN, 8 runs (215 atoms): 51 to 682 s each on 16 vCPUs (AMD EPYC, Intel Xeon, Intel Xeon 6975P-C).", "single point with r²SCAN, 5 runs (215 atoms): 232 to 830 s each on 16 vCPUs (AMD EPYC).", "relaxations with a learned potential, and not DFT (215 atoms): 13 s on one shared H100.", "single point with HSE06, 2 runs (215 atoms): 47 to 897 s each on one H200.", "single point with HSE06 (215 atoms): 46 s on one H100.", "relaxation with HSE06 (215 atoms): 26 s on one H100.", "relaxation with HSE06, 3 runs (215 atoms): 465 to 776 s each on 32 vCPUs (AMD EPYC, AMD EPYC 9755, Intel Xeon).", "single point with HSE06 (215 atoms): 2,005 s on 32 vCPUs (AMD EPYC 9755).", "single point with LAK, 3 runs (215 atoms): 1,353 to 3,945 s each on 16 vCPUs (AMD EPYC, Intel Xeon)."]}